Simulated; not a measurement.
{"formula": "SrSbO2Cl", "space_group": "Cmcm", "property": "refractive index and optical absorption", "method": {"name": "r²SCAN by independent particles, moved to HSE06's gap, without excitons, local fields, phonons or spin–orbit coupling", "program": "dft", "known_error": "In our tests on 54 crystals with direct gaps over 1.2 eV, it missed the refractive index measured below the gap by 3% on average, while Abbe numbers were about a quarter too high, and absorption near the edge was often only half the measured."}, "notes": ["If p, d or f levels of Sb form a band edge, spin–orbit coupling mixes them, which can brighten a weak or forbidden transition, though not one that parity forbids, and can shrink the spread between polarisations.", "Coordinates of k are in the reciprocal axes of the conventional cell.", "The remaining notes are on the crystal's structure and ground state.", "The gap in r²SCAN is typically 20 to 30% too narrow, by our tests."], "structure": {"cell": {"a": 5.672, "b": 12.153, "c": 5.459}, "sites": [["Sr", "4c", 0, 0.1216, 0.25], ["Sb", "4c", 0, 0.4248, 0.25], ["O", "8e", 0.2753, 0, 0], ["Cl", "4c", 0, 0.7563, 0.25]], "relaxed_in": "r²SCAN", "starting_structure": "a calculated one, made by putting other elements into a structure from the Materials Project or the Crystallography Open Database and relaxing it with the learned potential PET-OMat"}, "values": {"refractive_index_at_long_wavelengths": 1.97, "electronic_permittivity": 3.86, "refractive_index_at_589_nm": 2.01, "refractive_index_at_589_nm_by_polarisation": {"along a": 2.02, "along b": 1.95, "along c": 2.06}, "birefringence_at_long_wavelengths": 0.11, "birefringence_at_589_nm": 0.119, "abbe_number": 30, "onset_of_direct_absorption_at_1_per_μm_eV": 4.94, "onset_above_band_gap_eV": 0.73, "onset_of_direct_absorption_at_10_per_μm_eV": 5.33, "direct_absorption_at_589_nm_per_μm": 0, "efficiency_of_an_ideal_solar_cell_0.5_μm_thick_by_direct_absorption_percent": 0.0}, "ground_state": {"method": "r²SCAN", "program": "dft", "energy_above_hull_meV_per_atom": 0, "magnetic_order": "none"}, "notes_on_the_results": {"notes": ["Every transition is moved up by 0.62 eV, which makes the least direct gap 4.28 eV, as in HSE06. The band gap in HSE06 is 4.21 eV, and without phonons nothing is absorbed between the two.", "The transition across r²SCAN's least direct gap, at a point near k = (0.4, 0, 0), is forbidden or nearly so: its Kane energy 2|p|²/m is under 0.01 eV. The first transition at that point whose mean Kane energy is 1 eV or more lies 1.26 eV higher.", "Direct absorption that is under 1 per μm, but can still matter in a thick piece, begins at the least direct gap of 4.28 eV.", "Some polarisation reaches 1 per μm at 4.65 eV, and at 5.35 eV all of them do, a spread of 0.70 eV. By axis, it is first reached at 5.35 eV along a, 4.94 eV along b and 4.65 eV along c.", "Up to 11 eV, the mean ε₂, smoothed by 0.1 eV, has peaks of 4.7 at 6.0 eV, 5.6 at 7.0 eV and 5.1 at 10.2 eV.", "The onsets share the error of HSE06's gap. In our tests on crystals other than halides to which it gave 4 to 6 eV, HSE06 missed 14 measured band gaps by 0.4 eV on average, nearly always too narrow, and 28 edges of absorption by as much, either way."]}, "run_times": {"this_property": ["HSE06 single point with band energies (10 atoms, 36 k-points, bands at 2 k-points): 31 s on 16 vCPUs (Intel Xeon).", "r²SCAN single point with independent-particle optics (10 atoms, 96 k-points, 48-point k-mesh for the optics, 92 bands, k·p interpolation between the k-points): 68 s on 4 vCPUs (Intel Xeon).", "r²SCAN single point with independent-particle optics (10 atoms, 96 k-points, 1 k-point for the optics, 31 empty bands): 21 s on 4 vCPUs (Intel Xeon).", "Together these used 14 vCPU-minutes."]}}